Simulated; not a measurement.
{"formula": "CeScI6", "space_group": "P-31m", "property": "refractive index and optical absorption", "method": {"name": "r²SCAN+rVV10 by independent particles, moved to HSE06's gap, without excitons, local fields, phonons or spin–orbit coupling", "program": "dft", "known_error": "We have no test on magnets, and in our tests on 54 other crystals with direct gaps over 1.2 eV, it missed the refractive index measured below the gap by 3% on average."}, "notes": ["Spin–orbit coupling, which is left out, splits a partly filled f shell, and may change the gap and this spectrum markedly.", "The onsets share the error of HSE06's gap. We have no test on such magnets, and in our tests on 44 magnetic insulators of 3d metals HSE06 missed the measured gap by 0.7 eV on average.", "Coordinates of k are in the reciprocal axes of the conventional cell.", "The remaining notes are on the crystal's structure and ground state.", "r²SCAN leaves the 4f electron of trivalent Ce at the Fermi level, which can make an insulator a metal. A partly filled 4f shell has several states in r²SCAN, and a calculation can end in one that is up to 0.1 eV per atom above the lowest.", "r²SCAN+rVV10 can choose the wrong magnetic order, or give one to a crystal that really has none."], "caution": "The crystal's structure or ground state is in some doubt; see the notes after the results.", "values": {"refractive_index_at_long_wavelengths": 2.02, "electronic_permittivity": 4.1, "refractive_index_at_589_nm": 2.12, "refractive_index_at_589_nm_by_polarisation": {"across c": 2.06, "along c": 2.24}, "birefringence_at_long_wavelengths": 0.117, "birefringence_at_589_nm": 0.18, "abbe_number": null, "onset_of_direct_absorption_at_1_per_μm_eV": 2.4, "onset_above_band_gap_eV": 0.0, "onset_of_direct_absorption_at_10_per_μm_eV": 4.03, "direct_absorption_at_589_nm_per_μm": 0, "efficiency_of_an_ideal_solar_cell_0.5_μm_thick_by_direct_absorption_percent": 4.9}, "structure": {"cell": {"a": 7.292, "c": 7.537}, "sites": [["Ce", "1a", 0, 0, 0], ["Sc", "1b", 0, 0, 0.5], ["I", "6k", 0.3231, 0, 0.2746]], "relaxed_in": "r²SCAN+rVV10", "starting_structure": "a calculated one from the Alexandria database"}, "ground_state": {"method": "r²SCAN+rVV10", "program": "dft", "energy_above_hull_meV_per_atom": 74, "magnetic_order": "ferromagnetic", "kind_of_order_is_decided_in_this_method": false}, "notes_on_the_results": {"notes": ["Every transition is moved up by 1.52 eV, which makes the least direct gap 2.40 eV, as in HSE06. That is also its band gap.", "The transition across r²SCAN+rVV10's least direct gap, at a point near k = (0.66, −0.33, 0.07), is weak: its Kane energy 2|p|²/m is 0.03 eV, as a mean over polarisations (0.00 across c and 0.10 along c). The first transition at that point whose mean Kane energy is 1 eV or more lies 2.31 eV higher.", "Some polarisation reaches 1 per μm at 2.40 eV, and each has done so by 3.56 eV. But they don't all reach it at once until 3.80 eV. By axis, it is first reached at 3.56 eV across c and 2.40 eV along c.", "Up to 9 eV, the mean ε₂, smoothed by 0.1 eV, has 5 peaks, of which the lowest in energy and the most prominent are 0.36 at 2.5 eV, 3.7 at 4.7 eV, 5.1 at 6.2 eV and 4.8 at 7.6 eV.", "The mean index doesn't rise from 656 nm to 486, where it is 2.09 and 2.02, so it has no Abbe number.", "The mean indices, the absorption, its onsets and the efficiency are from n and k averaged over the three principal polarisations, whose permittivities are the eigenvalues of the complex tensor. The electronic permittivity is the mean of those eigenvalues in the static limit, and so needn't be the mean index squared.", "Sunlight (AM1.5G) offers 7.5 mA/cm² above the band gap of 2.40 eV, of which a film 500 nm thick on a mirror, with no reflection at its front, absorbs 2.6. With only the radiative loss of a perfect absorber with that gap, a film's efficiency would be 4.9%. That is as uncertain as the absorption near the edge.", "The shift exceeds the gap that it corrects, so the strength of the absorption near the edge is uncertain. Where that absorption is strong, the index is uncertain too, even at long wavelengths. A first run for the transitions at the least direct gap, which isn't listed, settled in another electronic state. It was repeated from the ground state's saved density, and its time includes finding that density again. That density is from an SCF without the optical output, with a smearing of 0.05 eV, starting moments of up to 1.03 μB (the ground state's reach 1.03) and the setting mixing: {negative_modes: turned}. The listed iterations are the optical run's alone. In a magnet one shift for all transitions is crude, and those within an ion's own shell, which colour many such crystals, are missing. Local fields would lower the index and the absorption most for light polarised perpendicular to its chains. If p, d or f levels of I form a band edge, spin–orbit coupling mixes them, which can brighten a weak or forbidden transition, though not one that parity forbids, and can shrink the spread between polarisations. r²SCAN+rVV10 misplaces the f levels of Ce, so the transitions from or to them are unreliable.", "The remaining notes are on the crystal's structure and ground state.", "The crystal's relaxation began in space group C2/m with 8 atoms in the primitive cell, and ended within 0.03 Å of the higher symmetry of space group P-31m.", "The magnetic order is undecided, since the runs disagree on how the lowest states rank.", "The magnetic order is in doubt, since the runs that ranked the orders may have filled the orbitals differently.", "Beside the open 4f shell of trivalent Ce, the gap in r²SCAN+rVV10 usually opens at the 4f levels, and one of this size was typically a third of HSE06's in our tests."]}, "run_times": {"this_property": ["HSE06 single point with band energies (8 atoms, 3×3×3 k-mesh, bands at 4 k-points, spin-polarised): 97 s on 16 vCPUs (Intel Xeon).", "r²SCAN+rVV10 single point with independent-particle optics (8 atoms, 5×5×5 k-mesh, 75 empty bands, k·p interpolation between the k-points, spin-polarised): 20 min on 4 vCPUs (Intel Xeon).", "r²SCAN+rVV10 single point with independent-particle optics (8 atoms, 5×5×5 k-mesh, 1 k-point for the optics, 33 empty bands, spin-polarised): 78 s on 16 vCPUs (Intel Xeon).", "Together these used 2.1 vCPU-hours."]}}